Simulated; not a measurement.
{"formula": "SrCa2ZnO4", "space_group": "Cmcm", "property": "electric field gradients and quadrupole couplings", "method": {"name": "r²SCAN", "program": "dft", "known_error": "In our tests on 74 crystals, 83 quadrupole couplings of various elements lay typically 10% from the measured ones, and within 25% four times in five, though small ones can be far off."}, "notes": ["The gradients are for atoms at rest. Vzz is the tensor's principal value of largest size. A coupling is the size of eQVzz/h, for the isotope's tabulated quadrupole moment Q (Stone, IAEA, INDC(NDS)-0833, 2021). A site's number counts its element's sites in the structure's order.", "The remaining notes are on the crystal's structure and ground state.", "The gap in r²SCAN is typically 20 to 30% too narrow, by our tests."], "caution": "Some of these results are doubtful; see the notes after them.", "values": {"sites": {"Sr": {"Vzz_1e21_V_per_m2": 2.36, "asymmetry": 0.23, "isotope": "87Sr", "quadrupole_coupling_size_MHz": 17.4, "highest_NQR_line_MHz": 2.89}, "Ca": {"Vzz_1e21_V_per_m2": 1.55, "asymmetry": 0.28, "isotope": "43Ca", "quadrupole_coupling_size_MHz": 1.53, "highest_NQR_line_MHz": 0.325}, "Zn": {"Vzz_1e21_V_per_m2": 1.68, "asymmetry": 0.87, "Vzz_axis": "along a", "isotope": "67Zn", "quadrupole_coupling_size_MHz": 4.95, "highest_NQR_line_MHz": 1.34}, "O1": {"Vzz_1e21_V_per_m2": 3.64, "asymmetry": 0.08, "isotope": "17O", "quadrupole_coupling_size_MHz": 2.26, "highest_NQR_line_MHz": 0.676}, "O2": {"Vzz_1e21_V_per_m2": 5.63, "asymmetry": 0.78, "isotope": "17O", "quadrupole_coupling_size_MHz": 3.49, "highest_NQR_line_MHz": 0.957}, "O3": {"Vzz_1e21_V_per_m2": 3.92, "asymmetry": 0.02, "isotope": "17O", "quadrupole_coupling_size_MHz": 2.43, "highest_NQR_line_MHz": 0.728}}}, "structure": {"cell": {"a": 3.381, "b": 11.418, "c": 11.669}, "sites": [["Sr", "4c", 0, 0.1123, 0.25], ["Ca", "8f", 0, 0.3701, 0.0433], ["Zn", "4c", 0, 0.8446, 0.25], ["O", "4a", 0, 0, 0], ["O", "4c", 0, 0.4393, 0.25], ["O", "8f", 0, 0.2638, 0.6225]], "relaxed_in": "r²SCAN", "starting_structure": "a calculated one from the Alexandria database"}, "ground_state": {"method": "r²SCAN", "program": "dft", "energy_above_hull_meV_per_atom": 38, "magnetic_order": "none"}, "notes_on_the_results": {"notes": ["Where the asymmetry is near 1, Vzz's sign and axis say little."]}, "run_times": {"this_property": ["r²SCAN single point with electric field gradients (16 atoms, 192 k-points): 21 s on 4 vCPUs (AMD EPYC)."]}}